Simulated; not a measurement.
{"formula": "Sn2OF5", "space_group": "C2/m", "property": "band gap under pressure", "method": {"name": "r²SCAN, from cells of slightly less and more volume with the shape and atoms relaxed, at 0 K", "program": "dft", "known_error": "In our tests of r²SCAN on nine mostly stiff crystals without moments, the gap's dE/d ln V was on average 1.0 eV from the measured one and its dE/dP 7 meV per GPa, though a soft crystal's error per GPa can be many times that."}, "notes": ["The slopes leave out spin–orbit coupling, which can change them.", "The remaining notes are on the crystal's structure and ground state.", "The gap of a halide in r²SCAN is typically 25 to 35% too narrow, by our tests."], "values": {"gap_slope_with_pressure_meV_per_GPa": -56.8, "gap_slope_with_log_volume_eV": 3.11, "least_direct_gap_slope_with_log_volume_eV": 2.87, "hydrostatic_bulk_modulus_GPa": 54.7}, "structure": {"cell": {"a": 9.185, "b": 6.685, "c": 8.33, "beta": 116.46}, "sites": [["Sn", "2a", 0, 0, 0], ["Sn", "2c", 0, 0, 0.5], ["Sn", "4i", 0.4718, 0, 0.1759], ["O", "4g", 0, 0.3053, 0], ["F", "4i", 0.1038, 0, 0.2609], ["F", "4i", 0.2225, 0, -0.0014], ["F", "4i", 0.2995, 0, 0.6473], ["F", "8j", 0.087, 0.2908, 0.7001]], "relaxed_in": "r²SCAN", "starting_structure": "a measured one from the Crystallography Open Database"}, "ground_state": {"method": "r²SCAN", "program": "dft", "energy_above_hull_meV_per_atom": 0, "band_gap_eV": 2.54, "band_gap_with_spin_orbit_eV": 2.54, "magnetic_order": "none"}, "notes_on_the_results": {"notes": ["With 2% less and more volume (steps of 0.02 in ln V), and the shape and atoms relaxed, the pressure changes by +1.15 and −1.04 GPa, which is a bulk modulus of 54.7 GPa. Each 1% of volume changes a by 0.35%, b by 0.18% and c by 0.54%, and the angles too.", "The r²SCAN gap changes by −60 meV when squeezed and by +64 meV when stretched, so dE/d ln V is 3.11 eV and dE/dP is −56.8 meV per GPa.", "The least direct gap changes by −55 meV when squeezed and by +60 meV when stretched, so its dE/d ln V is 2.87 eV and its dE/dP is −52.5 meV per GPa."]}, "run_times": {"this_property": ["r²SCAN relaxation in a fixed cell, 7 runs (16 atoms, 180 k-points): from 11 s (1 step) to 21 s (5 steps) on 16 vCPUs (AMD EPYC), summing to 1.9 min.", "r²SCAN single point with band energies, 3 runs (16 atoms, 48 k-points, bands at 59 k-points): 5 to 8 s each on 16 vCPUs (AMD EPYC), summing to 20 s.", "Together these used 36 vCPU-minutes."]}}